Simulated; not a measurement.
{"formula": "EuBi3O4Cl4", "space_group": "Pmm2", "property": "effective masses", "method": {"name": "r²SCAN+rVV10 without spin–orbit coupling or phonons, as the bare bands' conductivity masses, averaged over each edge's carriers at 300 K", "program": "The DFT code and BoltzTraP2 26.3.1"}, "notes": ["A carrier's mass is the harmonic mean over directions.", "The distance to the next band is the least at one k-point, among the states within 0.1 eV of the edge.", "A density-of-states mass is that of one band with both spins which would hold as many carriers.", "Spin–orbit coupling on its heavy atoms can change the masses markedly.", "The moments are held in their order, which a real crystal may have lost at 300 K. Another order, even of nearly the same energy, can halve or double a heavy mass.", "The remaining notes are on the crystal's structure and ground state.", "r²SCAN puts Eu's filled 4f levels too high, which narrows the gap of a compound of divalent Eu or closes it, and its volume can be 5% too small. It also binds trivalent Eu too weakly, by about 0.6 eV for each Eu atom beyond its usual error, in our test against measurement.", "Beside the open 4f shell of trivalent Ce, Eu or Yb, the gap in r²SCAN+rVV10 usually opens at the 4f levels, and was 4 to 8 times too narrow in our tests on five oxides.", "r²SCAN+rVV10 can choose the wrong magnetic order, or give one to a crystal that really has none."], "caution": "Some of these results are doubtful; see the notes after them.", "structure": {"cell": {"a": 3.882, "b": 7.794, "c": 7.277}, "sites": [["Eu", "1a", 0, 0, 0], ["Bi", "1b", 0, 0.5, 0.0176], ["Bi", "2h", 0.5, 0.2467, 0.3512], ["O", "1c", 0.5, 0, 0.1848], ["O", "1d", 0.5, 0.5, 0.1808], ["O", "2g", 0, 0.2537, 0.1818], ["Cl", "1a", 0, 0, 0.5454], ["Cl", "1b", 0, 0.5, 0.5403], ["Cl", "2h", 0.5, 0.2338, 0.8342]], "relaxed_in": "r²SCAN+rVV10", "starting_structure": "a calculated one, made by putting other elements into a structure from the Materials Project or the Crystallography Open Database and relaxing it with the learned potential PET-OMat"}, "values": {"electron_mass_mₑ": 10, "electron_masses_by_direction_mₑ": {"along a": 4.3, "along c": 25, "along b": 37}, "electron_density_of_states_mass_mₑ": 4.3, "effective_density_of_conduction_states_at_300_K_per_cm3": 2.3e+20, "conduction_bottom_at": "Γ", "distance_to_the_next_conduction_band_of_its_spin_eV": 2.91, "distance_to_the_conduction_bottom_of_the_other_spin_eV": 2.99, "hole_mass_mₑ": 1.7, "hole_masses_by_direction_mₑ": {"along a": 1.0, "along b": 1.2, "along c": 35}, "hole_density_of_states_mass_mₑ": 3.1, "effective_density_of_valence_states_at_300_K_per_cm3": 1.4e+20, "valence_top_at": "Γ", "distance_to_the_next_valence_band_of_its_spin_eV": 0.03, "distance_to_the_valence_top_of_the_other_spin_eV": 0.09}, "ground_state": {"method": "r²SCAN+rVV10", "program": "dft", "energy_above_hull_meV_per_atom": 0, "magnetic_order": "ferromagnetic", "kind_of_order_is_decided_in_this_method": false}, "notes_on_the_results": {"notes": ["The gap of these bands, 0.15 eV, is well under HSE06's, 2.03, so their edges may be other states than the real ones, or have other shapes.", "The remaining notes are on the crystal's structure and ground state.", "The crystal's strongest bonds, judged by their lengths, formed layers before its relaxation, and now form a three-dimensional network.", "Its Eu has a moment of about 6 μB, which marks it as trivalent, or nearly so. The real trivalent ion has no moment in its ground state, since its orbital moment, which is left out here, cancels its spin. r²SCAN+rVV10 also puts its one empty majority-spin 4f level at or just above the Fermi level, which closes any real gap or makes it far too narrow.", "The magnetic order is undecided, since the lowest states are too close to rank with confidence.", "The gap depends on the order: in r²SCAN+rVV10 and on the same k-points, another state, with opposed spins and no net moment, has a gap that is 0.05 eV wider."], "on_the_method": {"known_error": "We have no test on magnets or on bands as narrow as its electrons', whose masses depend strongly on the functional, and whose real carriers often hop as small polarons."}}, "run_times": {"this_property": ["r²SCAN+rVV10 single point with band energies, 5 runs (12 atoms, 200 k-points, spin-polarised): from 23 s (bands at 60 k-points) to 43 s (bands at 320 k-points) on 16 vCPUs (AMD EPYC), summing to 2.5 min.", "BoltzTraP2, band interpolation and Boltzmann transport (12 atoms, 7 bands, 559 irreducible k-points): 5 s on 4 vCPUs (AMD EPYC).", "Together these used 40 vCPU-minutes."]}}